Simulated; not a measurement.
{"material": "amorphous Ta₀.₇Hf₀.₃O₂.₃₅ on 4H-SiC", "family": "amorphous insulators on GaN and silicon carbide", "design": {"channel": "4H-SiC", "host": "Ta", "guest": "Hf", "share": 0.3, "nitrogen": 0}, "what": "band alignment of amorphous Ta₀.₇Hf₀.₃O₂.₃₅ on 4H-SiC(0001)", "method": "The line-up is the mean of 10 stacks in r²SCAN, and the insulator's edges are the median of 6 vibrating cells in dielectric-dependent PBE0. All were quenched with the learned potential PET-MAD. The channel's edges are HSE06's, with spin–orbit coupling. The code is our DFT code, but for the channel's lattice and spin–orbit shift and the permittivity, which are VASP's. The interfaces are abrupt, with no interlayer. A stack has a gap if r²SCAN gives it over 0.3 eV at its one k-point. The others are averaged in, and the barriers are unsound if they are the majority. The optical permittivity is from r²SCAN in VASP.", "check_against_measurements": {"summary": "Barriers for holes were compared with 18 photoemission values from three groups, mostly of simple oxides on GaN. A change of insulator within one group's values was 0.63 eV off, against 1.03 eV for predicting no change, but among the metal oxides alone it was hardly better than predicting no change. Barriers for electrons failed the same check (1.6 eV off, no better than no change), and oxynitrides, the interface's own dipole and the other properties are unchecked.", "properties": {"barrier for holes": {"bar": "missed, with an error in a change of 0.63 eV, where 0.5 was allowed and predicting no change gives 1.03", "least_change_taken_as_resolved": "0.65 eV"}}, "failed": {"barrier for electrons": "an error in a change of 1.63 eV, against a bar of 0.50 and 1.60 for predicting no change"}}, "known_limit": "Against 12 measured cases on GaN and SiC, ten of this method's conduction edges were within about 0.8 eV, as often high as low. MgO's was about 3 eV too low, and that of an oxide of Al and Ti 1.5 eV too high. So a change in the barrier for electrons between insulators was no better than predicting none.", "caveats": ["By our own rule, a cell is partly crystallised if its cations' strongest Bragg peak is over half a perfect crystal's. Glassy ones have 0.15 to 0.4 of it, and some lie between.", "The hybrid's gaps of these glasses can miss those of real films by about 2 eV either way. Silica's is 9.9 eV against a measured 8.9 (Afanas'ev and Stesmans, 2000), and MgO's barriers on GaN are 2.3 eV for holes and 0.1 for electrons, against a measured 1.2 and 2.8 (Supardan and colleagues, 2019)."], "percent_of_stacks_with_a_gap": 100.0, "channel_gap_ev": 3.137, "values": {"electron_barrier_ev": 0.513, "hole_barrier_ev": 2.095, "insulator_gap_ev": 5.745, "density_g_cm3": 7.261, "optical_permittivity": 3.925}, "standard_errors_of_sampling": {"electron_barrier_ev": 0.11, "hole_barrier_ev": 0.095, "insulator_gap_ev": 0.115, "density_g_cm3": 0.146, "optical_permittivity": 0.1}, "partly_crystallised_but_counted_with_the_rest": {"stacks": "0 of 10", "cells_of_the_glass": "0 of 6"}, "definitions": "The barrier for holes is the channel's valence edge less the insulator's, and that for electrons is the insulator's conduction edge less the channel's. By our own rule, the glass's valence edge passes over one filled level for every 20 anions, which in oxides usually puts it 0.2 to 0.7 eV under the highest, and with nitrogen can put it further. Its conduction edge passes over up to as many empty levels that are spread over fewer than ten atoms.", "run_times": ["r²SCAN and HSE06 on the channel's crystal in our DFT code (8 atoms): 8 s on 16 vCPUs (Intel Xeon).", "melt, quench and vibrations of the glass with PET-MAD, 6 runs (97 atoms): 1,628 to 2,008 s each on 4 vCPUs (AMD EPYC).", "r²SCAN relaxation of the glass in our DFT code, 6 runs (97 atoms): 129 to 604 s each on 16 vCPUs (AMD EPYC, Intel Xeon).", "levels of the glass in our DFT code, once with HSE06 and twice with dielectric-dependent PBE0, 6 runs (97 atoms): 219 to 440 s each on 16 vCPUs (AMD EPYC, Intel Xeon).", "melt and quench of the insulator on the channel with PET-MAD, 10 runs (267 atoms): 796 to 1,703 s each on 16 vCPUs (AMD EPYC, Intel Xeon).", "r²SCAN relaxation of the stack in our DFT code, 10 runs (363 atoms): 276 to 622 s each on 16 vCPUs (AMD EPYC, Intel Xeon)."]}